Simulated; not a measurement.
{"material": "amorphous Bi₅₄Ti₂₇Zn₁₉ oxide", "family": "optical oxide films and glasses", "design": {"base": "Bi", "second": "Ti", "second_percent": 27, "third": "Zn", "third_percent": 19, "fourth": null, "fourth_percent": 0}, "nominal_atomic_percent": {"Bi": 21.26, "O": 60.63, "Ti": 10.63, "Zn": 7.48}, "method": "One cell of this glass, which learned potentials quenched from the melt and DFT then relaxed. One cell's values scatter about the glass's. Springs kept the hot anions from pairing. So fast a quench leaves more disorder than a real glass has, and the composition may really crystallise or unmix. VASP then calculated the cells in r²SCAN+rVV10 at one k-point, without spin. A cell counts as relaxed if no force is over 0.15 eV/Å. A learned potential proposes how the ions follow a strain or a field, and directions in which it slides are pinned. That can leave one cell's modulus a fifth too high. The moduli are Voigt's averages, an upper bound. Neighbours are counted within 1.32 times the cation's usual distance to its three nearest anions, and their means are over the cations. The mean bond length averages each kind of bond's median. The formation energy is from the elements' crystals and molecules, whose runs had their own cutoff and k-meshes, with no correction. The electrons' responses are plain r²SCAN's. The spectrum is of independent electrons on a finer mesh, with the empty bands raised by HSE06's shift. Tauc's line is fitted where α is 30,000 to 200,000 per cm, and no gap is given where it ends well below the cells' lowest transitions. The index is at 633 nm, from ε∞ in a finite field, with that spectrum's dispersion.", "check_against_measurements": {"summary": "Against measurements on dense films and bulk glasses of oxides and oxynitrides, this method's mean error, and its root-mean-square error in a change, were: density 1% low and 5% (45 cases); Young's modulus 18% low and 21% (29 cases); index 1% high and 3% (34 cases); dielectric constant κ 3% low and 37% (76 cases); Tauc gap 13% low and 23% (31 cases, and 1 with no value). Over amorphous materials of all sorts, they were 1% high and 2% for 50 bond lengths, and 1% high and 13% for 53 coordination numbers. No formation energy or thermal conductivity was compared.", "properties": {"density": {"bar": "met", "least_change_taken_as_resolved": "12%"}, "Young's modulus": {"bar": "missed, with an error in a change of 21% (23% among films), against a bar of 11% and 64% for predicting no change", "least_change_taken_as_resolved": "26%"}, "refractive index": {"bar": "missed, with an error in a change of 4.1% among films, against a bar of 3.5% and 19% for predicting no change", "least_change_taken_as_resolved": "7%"}, "dielectric constant κ": {"bar": "missed, with an error in a change of 37% (45% among films), against a bar of 15% and 90% for predicting no change", "least_change_taken_as_resolved": "57%"}, "Tauc gap": {"bar": "missed, with an error in a change of 23%, against a bar of 9% and 39% for predicting no change", "least_change_taken_as_resolved": "26%"}, "mean bond length": {"bar": "missed, with an error in a change of 2.7% among films, against a bar of 2% and 22% for predicting no change", "least_change_taken_as_resolved": "4%"}, "mean coordination number": {"bar": "missed, with an error in a change of 13% (15% among films), against a bar of 10% and 69% for predicting no change", "least_change_taken_as_resolved": "17%"}}}, "atoms_in_the_cell": {"Bi": 22, "O": 63, "Ti": 11, "Zn": 8}, "density_g_per_cm3": 7.063, "youngs_modulus_gpa": 63.272, "mean_coordination": 5.317, "mean_bond_length_angstrom": 2.168, "formation_energy_ev_per_atom": -1.972, "bulk_modulus_gpa": 54.756, "shear_modulus_gpa": 24.198, "failures": [], "structure_from_the_learned_potential": {"cubic_cell_side_angstrom": 11.691, "positions_angstrom": {"Bi": [[2.297, 2.783, 2.275], [0.798, 6.513, 7.598], [8.746, 11.594, 0.645], [2.475, 0.659, 11.161], [2.447, 10.242, 2.74], [6.822, 6.136, 4.597], [7.548, 9.259, 7.981], [11.266, 0.727, 3.183], [3.363, 4.506, 10.079], [7.387, 4.118, 9.12], [8.608, 10.747, 4.715], [8.113, 3.318, 0.981], [3.661, 4.736, 5.074], [0.759, 6.79, 3.415], [0.602, 10.42, 6.086], [3.334, 0.971, 5.328], [9.858, 0.84, 8.698], [10.983, 9.463, 9.333], [1.212, 2.609, 7.987], [8.206, 2.928, 5.599], [5.844, 0.874, 2.639], [5.339, 10.306, 10.789]], "O": [[6.739, 9.966, 6.121], [5.09, 3.266, 9.451], [7.522, 10.03, 10.546], [4.642, 0.667, 10.83], [0.549, 11.143, 1.762], [6.542, 4.043, 5.083], [1.476, 11.589, 4.23], [7.801, 1.455, 2.159], [2.77, 7.468, 10.881], [11.479, 7.884, 1.455], [9.406, 9.413, 0.654], [11.371, 2.351, 9.731], [4.813, 0.564, 6.969], [1.842, 4.983, 4.15], [6.917, 5.11, 2.166], [7.202, 8.109, 1.544], [1.088, 8.559, 8.168], [1.762, 4.509, 8.617], [4.323, 8.557, 8.795], [11.477, 11.252, 7.984], [5.615, 6.704, 6.37], [5.535, 8.306, 3.875], [11.508, 7.003, 5.737], [3.032, 10.693, 9.359], [0.742, 9.253, 11.002], [4.412, 5.982, 8.897], [0.089, 6.469, 10.613], [8.35, 11.188, 7.82], [7.542, 2.404, 7.515], [6.651, 10.562, 3.572], [4.576, 5.791, 3.355], [5.885, 2.899, 1.117], [9.608, 11.17, 2.701], [5.738, 10.748, 8.646], [9.284, 7.772, 9.924], [9.394, 8.785, 6.756], [4.143, 10.822, 4.203], [10.508, 4.41, 0.144], [7.489, 0.97, 5.166], [4.144, 9.161, 6.452], [1.286, 2.518, 0.288], [4.979, 5.998, 0.667], [3.27, 1.025, 1.582], [8.881, 6.654, 0.497], [3.05, 2.734, 6.74], [2.017, 6.664, 1.593], [7.703, 2.421, 10.555], [6.55, 7.533, 10.807], [2.652, 2.041, 9.428], [10.186, 1.69, 0.761], [6.18, 10.947, 1.149], [4.403, 8.877, 1.534], [2.715, 6.596, 6.693], [3.412, 4.045, 1.079], [2.429, 11.423, 6.788], [1.757, 8.585, 3.901], [4.236, 3.215, 3.432], [9.452, 4.972, 9.369], [10.708, 0.041, 5.197], [10.184, 11.319, 10.378], [8.643, 6.02, 5.881], [9.392, 7.992, 3.891], [7.213, 4.895, 11.183]], "Ti": [[4.052, 10.494, 7.865], [6.023, 9.267, 2.243], [4.965, 4.378, 2.03], [9.72, 7.427, 5.586], [8.182, 8.424, 11.191], [5.295, 9.631, 5.026], [1.108, 7.411, 0.106], [9.999, 5.896, 10.764], [11.244, 2.776, 11.47], [6.841, 6.225, 0.651], [4.272, 7.234, 7.423]], "Zn": [[6.797, 0.525, 7.098], [4.678, 7.239, 10.45], [9.484, 7.871, 2.003], [11.302, 9.784, 0.9], [5.759, 2.185, 10.981], [3.863, 7.057, 1.964], [4.297, 2.044, 8.181], [2.379, 8.881, 9.609]]}}, "structure_relaxed_by_dft": {"cubic_cell_side_angstrom": 11.609, "positions_angstrom": {"Bi": [[2.346, 2.734, 2.355], [0.666, 6.399, 7.755], [8.597, 11.457, 0.256], [2.458, 0.618, 11.043], [2.456, 10.376, 2.731], [6.719, 6.28, 4.53], [7.422, 9.181, 7.82], [10.967, 0.749, 3.039], [3.358, 4.662, 10.205], [7.359, 3.984, 8.978], [8.543, 10.453, 4.548], [8.216, 3.259, 1.11], [3.727, 4.742, 5.226], [0.824, 6.831, 3.457], [0.627, 10.224, 5.835], [3.241, 1.073, 5.391], [9.705, 0.9, 8.4], [10.862, 9.423, 9.03], [1.158, 2.698, 8.021], [7.935, 2.806, 5.263], [5.925, 1.034, 2.99], [5.37, 10.209, 10.613]], "O": [[6.794, 9.118, 5.733], [5.145, 3.329, 9.513], [7.602, 9.957, 10.2], [4.619, 0.651, 10.829], [0.523, 11.055, 1.796], [6.448, 4.236, 5.08], [1.467, 0.013, 4.208], [7.874, 2.041, 3.021], [2.643, 7.015, 10.684], [11.333, 7.801, 1.549], [9.397, 9.443, 0.445], [11.303, 2.179, 9.681], [4.569, 0.673, 7.117], [1.972, 4.989, 4.114], [7.085, 5.002, 2.168], [7.206, 7.856, 1.942], [1.077, 8.501, 8.134], [1.624, 4.573, 8.829], [4.219, 8.53, 8.831], [11.325, 11.162, 7.82], [5.307, 6.58, 6.182], [4.806, 8.345, 3.516], [11.385, 6.828, 5.747], [3.001, 10.631, 9.375], [0.915, 9.101, 11.043], [4.538, 6.0, 8.918], [11.538, 6.44, 10.597], [8.202, 11.121, 7.388], [7.438, 2.387, 7.421], [6.47, 10.303, 3.498], [4.708, 5.633, 3.31], [6.045, 2.789, 1.121], [9.322, 11.08, 2.545], [5.726, 10.617, 8.339], [9.161, 7.502, 9.586], [9.657, 8.771, 7.004], [4.162, 10.973, 4.34], [10.403, 4.301, 0.181], [6.611, 1.121, 5.132], [4.111, 9.111, 6.43], [1.302, 2.535, 0.379], [5.141, 5.825, 0.615], [3.157, 0.865, 1.72], [8.914, 6.852, 0.471], [3.031, 2.98, 6.803], [2.108, 6.845, 1.669], [7.724, 2.312, 10.38], [6.592, 7.546, 10.863], [2.62, 2.066, 9.41], [10.183, 1.58, 0.791], [6.413, 10.639, 0.964], [4.553, 8.643, 0.909], [2.624, 6.44, 6.847], [3.515, 3.955, 1.121], [2.346, 11.293, 6.756], [1.543, 8.774, 4.028], [4.463, 2.981, 3.399], [9.583, 4.733, 9.143], [10.559, 11.437, 4.995], [9.958, 11.339, 10.124], [8.5, 6.242, 5.886], [9.397, 8.38, 4.019], [7.719, 4.963, 11.112]], "Ti": [[3.896, 10.458, 7.769], [5.965, 9.16, 2.022], [5.092, 4.246, 2.045], [9.712, 7.509, 5.676], [8.281, 8.301, 10.88], [5.168, 9.471, 4.856], [1.038, 7.339, 0.133], [9.797, 5.683, 10.605], [11.203, 2.696, 11.401], [7.007, 6.182, 0.695], [4.183, 7.167, 7.476]], "Zn": [[6.558, 0.622, 7.142], [4.65, 7.276, 10.631], [9.367, 8.024, 2.056], [11.276, 9.68, 0.88], [5.809, 2.112, 10.922], [3.983, 6.996, 2.003], [4.255, 2.237, 8.229], [2.357, 8.761, 9.632]]}}, "run_times": ["melt and quench on the learned potential PET-MAD-S 1.6 (with VASP's single points, to correct its pressure), 6 runs (102 to 104 atoms): 9,543 to 10,578 s each on 4 vCPUs (AMD EPYC).", "r²SCAN+rVV10 relaxation in VASP, 6 runs (102 to 104 atoms): 947 to 29,114 s each on 16 vCPUs (AMD EPYC, Intel Xeon).", "r²SCAN response to a field in VASP, 4 runs (102 to 104 atoms): 2,330 to 8,279 s each on 16 vCPUs (AMD EPYC, Intel Xeon).", "r²SCAN response to a field in VASP (again, by damped steps, as the Born charges had missed their sum rule), 2 runs (104 atoms): 2,650 to 4,621 s each on 16 vCPUs (AMD EPYC).", "r²SCAN+rVV10 force constants in VASP, 2 runs (102 to 104 atoms): 4,086 to 4,888 s each on 16 vCPUs (AMD EPYC, Intel Xeon).", "r²SCAN+rVV10 elastic constants in VASP, 6 runs (102 to 104 atoms): 4,783 to 9,252 s each on 16 vCPUs (AMD EPYC, Intel Xeon).", "HSE06 levels in VASP, 4 runs (102 to 104 atoms): 254 to 436 s each on 16 vCPUs (AMD EPYC, Intel Xeon).", "r²SCAN optical spectrum in VASP, 4 runs (102 to 104 atoms): 522 to 1,420 s each on 16 vCPUs (AMD EPYC, Intel Xeon).", "r²SCAN response to a field in VASP (again, by damped steps, as the Born charges had missed their sum rule), with no result, 2 runs: 2,662 to 4,169 s each on 16 vCPUs (Intel Xeon)."]}